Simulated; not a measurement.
{"formula": "Sn2SeI2", "space_group": "R-3m", "property": "relaxed structure and formation energy", "method": {"name": "r²SCAN+rVV10", "program": "our DFT code", "known_error": "On layered crystals in our tests, it missed measured formation enthalpies by 0.08 eV per atom and volumes by 1.9% on average. Its competing phases and elements may have used any of our builds. Put on one zero, their energies agreed within 0.13 meV per atom in nine of ten, but about one magnetic run in fifty ended in another state."}, "notes": ["A learned potential took the relaxation's first steps, and DFT finished it. No distortion of lower symmetry was looked for, except any that an order of spins or orbitals brings, so the crystal may be unstable against one.", "The values with spin–orbit coupling rest on a further run, with no atom moved. All the others leave it out. In our tests on six compounds, our DFT code and VASP differed by 0.01 eV per atom on average in the coupling's effect on the formation energy.", "The hull is built from a list of measured and predicted phases of these elements, in the same method. Most of those were relaxed by a learned potential and then loosely by DFT, which in a few left the potential's cell as it was.", "Our list of phases has no other structure of this formula, so none was compared.", "With spin–orbit coupling a gap in r²SCAN+rVV10 is usually too narrow, so it needn't be nearer the real one than the gap without."], "caution": "Some of these results are doubtful; see the notes after them.", "values": {"formation_energy_eV_per_atom": -0.476, "energy_above_hull_meV_per_atom": 29, "cohesive_energy_eV_per_atom": 2.98, "band_gap_eV": 0.83, "gap_is_direct": true, "least_direct_gap_eV": 0.83, "density_g_per_cm3": 5.47, "volume_Å3_per_atom": 34.64, "magnetic_order": "none", "formation_energy_with_spin_orbit_eV_per_atom": -0.46, "band_gap_with_spin_orbit_eV": 0.71, "least_direct_gap_with_spin_orbit_eV": 0.71, "dimensions_of_bonding": 2, "is_polar": false, "nearest_neighbours_Å": {"Sn–Se": 3.02, "Sn–I": 3.17}, "neighbours": {"Sn": "3 Se at 3.02 Å and 3 I at 3.17 Å [SnSe₃I₃ octahedron]", "Se": "6 Sn at 3.02 Å", "I": "3 Sn at 3.17 Å"}, "lowest_mixture_of_other_formulas": [{"formula": "SnI2", "space_group": "P3m1", "share_of_atoms": 0.6, "formation_energy_eV_per_atom": -0.523, "structure_is_by_analogy": true}, {"formula": "SnSe", "space_group": "Pnma", "share_of_atoms": 0.4, "formation_energy_eV_per_atom": -0.478, "structure_is_from": "the Materials Project"}], "energy_above_that_mixture_meV_per_atom": 29}, "structure": {"cell": {"a": 4.359, "c": 31.584}, "sites": [["Sn", "6c", 0, 0, 0.3862], ["Se", "3a", 0, 0, 0], ["I", "6c", 0, 0, 0.2193]], "relaxed_in": "r²SCAN+rVV10", "before_relaxation": {"source": "a calculated one, made by putting other elements into a structure from the Materials Project or the Crystallography Open Database and relaxing it with the learned potential PET-OMat", "space_group": "R-3m", "cell": {"a": 4.436, "c": 32.938}, "sites": [["Sn", "6c", 0, 0, 0.3846], ["Se", "3a", 0, 0, 0], ["I", "6c", 0, 0, 0.2235]]}}, "notes_on_the_results": {"notes": ["Through its 3 Se and 3 I, Sn shares edges with 9 Sn, and corners with 3 Sn (Sn–Se–Sn 180°).", "The strongest bonds, judged by their lengths, form layers, and the shortest contact between those is I–I at 4.17 Å.", "The formation energy is relative to grey Sn, trigonal Se and solid I₂.", "No moments survive from a start with parallel spins.", "The band gap is direct, at Γ.", "At its size, the gap in r²SCAN+rVV10 is typically 20 to 40% too narrow, by our tests, and can be under half the real one."]}, "run_times": {"relaxation_and_ground_state": ["Our DFT code, r²SCAN+rVV10 single point, 2 runs (5 atoms): 7 s (100 k-points) and 11 s (64 k-points, spin-polarised) on 4 vCPUs (Intel Xeon).", "Our DFT code, r²SCAN+rVV10 relaxation (5 atoms, 121 k-points, 7 steps): 21 s on 4 vCPUs (Intel Xeon).", "Our DFT code, r²SCAN+rVV10 relaxation (5 atoms, 338 k-points, 4 steps): 14 s on 16 vCPUs (Intel Xeon).", "Our DFT code, r²SCAN+rVV10 single point with band energies, 2 runs (5 atoms, 144 k-points): 6 s (bands at 14 k-points) and 17 s (bands at 94 k-points) on 4 vCPUs.", "Our DFT code, r²SCAN+rVV10+SOC single point with band energies (5 atoms, 100 k-points, bands at 9 k-points): 19 s on 4 vCPUs (Intel Xeon).", "Our DFT code, r²SCAN+rVV10+SOC single point with band energies (5 atoms, 100 k-points, with a search for the band edges over many further k-points): 10 s on 16 vCPUs (Intel Xeon).", "Together these used 12 vCPU-minutes."]}}